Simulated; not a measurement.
{"formula": "BaGdO2", "space_group": "R-3m", "property": "surface energy and work function", "of": {"face": "(0 1 -1 2)", "termination": "half a plane of BaGd, with O at 1.35 Å beneath it as cut"}, "method": {"name": "r²SCAN on a slab", "program": "dft", "known_error": "In our r²SCAN tests on four faces of Fe and Ni, work functions were 0.25 to 1.0 eV too low, and Fe's mean surface energy matched measurement; other magnets' are untested."}, "notes": ["The slab was started in the crystal's magnetic order, and no other was tried at the face.", "The surface stress is rough: in our test on one face of a metal, it went from 0.8 to 1.9 N/m with the mesh and the thickness.", "The moments are sizes, for each element's outermost atoms, however deep those lie. Each is within a sphere whose radius is about 0.4 of its atom's shortest bond, so a change in that bond at the face changes the value by that alone.", "The cut leaves half of one plane on each side, and a face that ends in a whole plane can have very different values.", "The cut breaks 12.7 Ba–O (2.84 Å) and 12.7 Gd–O (2.38 Å) bonds per nm², for the two new faces together.", "The slab is bare and stoichiometric. A learned potential (PET-OMat, with Tb for Gd) chose its cut and starting positions, from which r²SCAN relaxed it. A reconstruction may have been missed, and no other thickness was tried.", "The remaining notes are on the crystal's structure and ground state.", "Without a U, r²SCAN can turn an insulating oxide or halide with moments into a metal.", "r²SCAN can choose the wrong magnetic order in a metal."], "caution": "Some of these results are doubtful; see the notes after them.", "values": {"surface_energy_J_per_m2": 0.55, "work_function_eV": 2.67, "tensile_surface_stress_averaged_over_directions_N_per_m": 0.3, "outer_atoms_move_out_from_slab_middle_A": {"Gd": -0.25, "Ba": 0.68}, "moment_within_spheres_of_topmost_atoms_μB": {"Gd": 6.84}, "their_moment_within_spheres_in_the_crystal_μB": {"Gd": 6.89}}, "structure": {"cell": {"a": 3.581, "c": 18.751}, "sites": [["Ba", "3a", 0, 0, 0], ["Gd", "3b", 0, 0, 0.5], ["O", "6c", 0, 0, 0.2296]], "relaxed_in": "r²SCAN", "starting_structure": "a calculated one from the Alexandria database", "slab": {"atoms": 32, "thickness_A": 11.8, "surface_cell": {"a": 7.16, "b": 7.49, "gamma": 61.5}}}, "ground_state": {"method": "r²SCAN", "program": "dft", "energy_above_hull_meV_per_atom": 90, "magnetic_order": "antiferromagnetic"}, "notes_on_the_results": {"notes": ["Relaxing moves Ba atoms by up to 2.3 Å, so the values are of a face that has rearranged, and may no longer end as it was cut."]}, "run_times": {"this_property": ["The learned potential PET-OMat, first guess at the structure, which DFT may not use (8 atoms): 14 s on 4 vCPUs (Intel Xeon).", "The learned potential PET-OMat, screening and relaxations of candidate slabs, 3 runs (at most 96 atoms): from 35 s (1 face) to 3.5 min (13 faces) on 16 vCPUs, summing to 5.5 min.", "r²SCAN relaxation in a fixed cell (32 atoms, 30 k-points, spin-polarised, cell with vacuum, 8 steps): 6.5 min on 16 vCPUs (AMD EPYC).", "r²SCAN single point, 2 runs (spin-polarised): 5 s (16 atoms, 768 k-points) and 12 s (32 atoms, 64 k-points, cell with vacuum) on one H100 GPU.", "r²SCAN single point, 2 runs (8 atoms, 1,584 k-points, spin-polarised): 59 to 91 s each on 4 vCPUs.", "r²SCAN relaxation in a fixed cell, 2 runs (spin-polarised, cell with vacuum): 2.1 min (16 atoms, 66 k-points, 6 steps) and 11 min (32 atoms, 36 k-points, 7 steps) on 16 vCPUs.", "r²SCAN single point, 2 runs (spin-polarised, cell with vacuum): 2.6 min (16 atoms, 144 k-points) and 15 min (32 atoms, 72 k-points) on 16 vCPUs.", "Together these used 12 vCPU-hours and 16 s of an H100.", "These runs were for 3 cuts of its faces together."]}}